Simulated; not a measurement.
{"formula": "CsNa2BO3", "space_group": "Pmmn", "property": "electronic permittivity and Born charges", "method": {"name": "HSE06 perturbation theory, with the ions held, on the structure from r²SCAN", "program": "dft", "known_error": "In our tests of HSE06 on 19 crystals without moments, the electronic permittivity was typically 2% from the measured one, and at worst 35% too low."}, "notes": ["The indices and the reflectance, at normal incidence, hold well below the gap and above the vibrations, and the polarisability is by Clausius and Mossotti's relation. A single permittivity is a mean over directions, and the single index and the reflectance follow from the mean electronic permittivity. The principal indices are listed lowest first, and the birefringence is their spread.", "Tensors have x along a and y in the plane of a and b, and a Born tensor is that of the atom at its site's listed position, with a row for each direction of the field. An element's sites are numbered in the structure's order.", "The structure's stability wasn't tested in HSE06.", "The remaining notes are on the crystal's structure and ground state.", "The gap in r²SCAN is typically 20 to 30% too narrow, by our tests."], "structure": {"origin_choice": 2, "cell": {"a": 5.791, "b": 6.227, "c": 5.576}, "sites": [["Cs", "2a", 0.25, 0.25, 0.13], ["Na", "4e", 0.25, 0.5184, 0.6398], ["B", "2b", 0.25, 0.75, 0.2194], ["O", "2b", 0.25, 0.75, 0.9719], ["O", "4f", 0.544, 0.25, 0.6497]], "relaxed_in": "r²SCAN", "starting_structure": "a measured one from the Crystallography Open Database"}, "values": {"electronic_permittivity": 2.66, "refractive_index": 1.63, "principal_refractive_indices": [1.614, 1.633, 1.648], "birefringence": 0.034, "reflectance_below_the_gap": 0.058, "electronic_polarisability_Å3_per_formula_unit": 8.56, "electronic_permittivity_tensor": [[2.71, 0, 0], [0, 2.6, 0], [0, 0, 2.67]], "born_charges_e": [{"site": "Cs", "mean": 1.33, "tensor": [[1.59, 0, 0], [0, 1.26, 0], [0, 0, 1.15]]}, {"site": "Na", "mean": 1.09, "tensor": [[1.05, 0, 0], [0, 1.07, -0.04], [0, -0.05, 1.17]]}, {"site": "B", "mean": 1.77, "tensor": [[2.49, 0, 0], [0, 0.47, 0], [0, 0, 2.35]]}, {"site": "O1", "mean": -1.81, "tensor": [[-1.74, 0, 0], [0, -1.36, 0], [0, 0, -2.31]]}, {"site": "O2", "mean": -1.74, "tensor": [[-2.22, 0, -0.48], [0, -1.25, 0], [-0.43, 0, -1.76]]}]}, "ground_state": {"method": "r²SCAN", "program": "dft", "energy_above_hull_meV_per_atom": 0, "magnetic_order": "none"}, "run_times": {"this_property": ["HSE06 single point (14 atoms, 3×3×3 k-mesh): 12 s on 16 vCPUs (AMD EPYC).", "HSE06 DFPT permittivity and Born charges with their ground state (14 atoms, 3×3×3 k-mesh, further k-points of its own for the field's response): 38 s on 16 vCPUs (AMD EPYC).", "Together these used 13 vCPU-minutes."]}}